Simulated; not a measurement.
{"series": "The ions of CrOₙCl2, in the gas", "what_changes": "the number of O ligands, n", "about": "These values are gathered from the members' own records, and the series may have further members that aren't given here. A pair of members is compared in the methods that have both. The methods disagree on it if two put it in opposite orders, each by more than any stated margin, and it's otherwise too close to tell if one is within that margin. Signs are counted likewise. A percentage is null where the mean size is within the margin. Agreement between methods doesn't show that they're right.", "quantities": [{"quantity": "the vertical ionisation energy, in eV", "methods_and_checks": ["Single points in PySCF, in a triple-zeta basis with diffuse functions (quadruple zeta for CCSD(T)), on ωB97X-D3(BJ) structures, with a shared spin–orbit shift and, unless the value is vertical, zero-point energy. A member may never have been made. The check that follows covers only the members that are marked as within it. On 24 measured vertical ionisation energies of transition metals' compounds (d⁰ and d¹⁰ halides and oxides, metallocenes and two carbonyls), ωB97M-V is off by a mean of 0.22 eV (2.3%), which passes the limit of 5% that was set beforehand, as do its trends."], "members": [{"member": "CrCl2", "note": "In the reference determinant of CCSD(T), CrCl2⁺ at the neutral's structure is a mixture of spins (⟨S²⟩ is 4.07, against 3.75 for a pure quartet), which makes CCSD(T) and B2GP-PLYP-D3(BJ) less sure. In r²SCAN-D4, CrCl2⁺ at the neutral's structure slid away from the electronic state that it started in.", "ωB97M-V": 10.11, "PBE0-D3(BJ)": 9.97, "r²SCAN-D4": 9.49, "B2GP-PLYP-D3(BJ)": 10.2, "CCSD(T)": 10.17}, {"member": "CrOCl2", "note": "In ωB97M-V, CrOCl2⁺ at the neutral's structure is a mixture of spins (⟨S²⟩ is 1.06, against 0.75 for a pure doublet), and no energy is corrected for that. In the reference determinant of B2GP-PLYP-D3(BJ), CrOCl2 is a mixture of spins (⟨S²⟩ is 2.37, against 2.00 for a pure triplet), which makes B2GP-PLYP-D3(BJ) less sure.", "ωB97M-V": 10.96, "PBE0-D3(BJ)": 10.72, "r²SCAN-D4": 10.19, "B2GP-PLYP-D3(BJ)": 11.36, "CCSD(T)": 10.79}, {"member": "CrO2Cl2", "note": "The double hybrid lies 2.95 eV outside the other functionals' range for this value. Either side may be wrong, as where one determinant describes a species badly. In the reference determinant of CCSD(T), CrO2Cl2⁺ at the neutral's structure is a mixture of spins (⟨S²⟩ is 1.45, against 0.75 for a pure doublet), which makes CCSD(T) and B2GP-PLYP-D3(BJ) less sure.", "ωB97M-V": 12.01, "PBE0-D3(BJ)": 11.82, "r²SCAN-D4": 11.73, "B2GP-PLYP-D3(BJ)": 14.96, "CCSD(T)": 12.32}], "agreement": {"margin": 0.05, "all methods": {"on_each_member's_sign": {"agree": 3, "disagree": 0}, "on_each_pair's_order": {"agree": 3, "disagree": 0}}, "PBE0-D3(BJ) against ωB97M-V": {"on_each_member's_sign": {"agree": 3, "disagree": 0}, "on_each_pair's_order": {"agree": 3, "disagree": 0}, "mean_difference": -0.19, "mean_absolute_difference_as_percent_of_the_mean_size": 1.7, "mean_absolute_difference_in_changes_between_members_as_percent_of_their_mean_size": 5.3}, "r²SCAN-D4 against ωB97M-V": {"on_each_member's_sign": {"agree": 3, "disagree": 0}, "on_each_pair's_order": {"agree": 3, "disagree": 0}, "mean_difference": -0.557, "mean_absolute_difference_as_percent_of_the_mean_size": 5.0, "mean_absolute_difference_in_changes_between_members_as_percent_of_their_mean_size": 25.8}, "B2GP-PLYP-D3(BJ) against ωB97M-V": {"on_each_member's_sign": {"agree": 3, "disagree": 0}, "on_each_pair's_order": {"agree": 3, "disagree": 0}, "mean_difference": 1.15, "mean_absolute_difference_as_percent_of_the_mean_size": 10.4, "mean_absolute_difference_in_changes_between_members_as_percent_of_their_mean_size": 150.5}, "CCSD(T) against ωB97M-V": {"on_each_member's_sign": {"agree": 3, "disagree": 0}, "on_each_pair's_order": {"agree": 3, "disagree": 0}, "mean_difference": 0.0667, "mean_absolute_difference_as_percent_of_the_mean_size": 1.6, "mean_absolute_difference_in_changes_between_members_as_percent_of_their_mean_size": 25.3}}}, {"quantity": "the adiabatic ionisation energy, in eV", "methods_and_checks": ["Single points in PySCF, in a triple-zeta basis with diffuse functions (quadruple zeta for CCSD(T)), on ωB97X-D3(BJ) structures, with a shared spin–orbit shift and, unless the value is vertical, zero-point energy. A member may never have been made. Each ion has the lowest form that any start reached. Other isomers weren't searched for, and may lie lower. The check that follows covers only the members that are marked as within it. On 23 measured adiabatic ionisation energies of transition metals' compounds (small oxides, carbonyls, Cp compounds and three monofluorides), ωB97M-V is off by a mean of 0.22 eV (2.9%), which passes the limit of 5% that was set beforehand, as do its trends."], "members": [{"member": "CrCl2", "ωB97M-V": 9.81, "PBE0-D3(BJ)": 9.66, "r²SCAN-D4": 9.33, "B2GP-PLYP-D3(BJ)": 9.65, "CCSD(T)": 9.65}, {"member": "CrOCl2", "note": "CCSD(T) is unsure, since its triples move it by 0.67 eV for this value. In the reference determinant of B2GP-PLYP-D3(BJ), CrOCl2 is a mixture of spins (⟨S²⟩ is 2.37, against 2.00 for a pure triplet), which makes B2GP-PLYP-D3(BJ) less sure. Its own record has more doubts.", "ωB97M-V": 10.71, "PBE0-D3(BJ)": 10.55, "r²SCAN-D4": 10.04, "B2GP-PLYP-D3(BJ)": 10.78, "CCSD(T)": 10.39}, {"member": "CrO2Cl2", "note": "CrO2Cl2⁺ has 1 new O–Cl contact at a bonding distance (1.66 Å). So this value isn't comparable with an intact ion's. ωB97M-V is 0.76 eV from CCSD(T) for this value, so the main value is unsure. CCSD(T) is unsure, since its triples move it by 0.88 eV for this value. Its own record has more doubts.", "ωB97M-V": 11.2, "PBE0-D3(BJ)": 11.26, "r²SCAN-D4": 11.72, "B2GP-PLYP-D3(BJ)": 13.94, "CCSD(T)": 11.96}], "agreement": {"margin": 0.05, "all methods": {"on_each_member's_sign": {"agree": 3, "disagree": 0}, "on_each_pair's_order": {"agree": 3, "disagree": 0}}, "PBE0-D3(BJ) against ωB97M-V": {"on_each_member's_sign": {"agree": 3, "disagree": 0}, "on_each_pair's_order": {"agree": 3, "disagree": 0}, "mean_difference": -0.0833, "mean_absolute_difference_as_percent_of_the_mean_size": 1.2, "mean_absolute_difference_in_changes_between_members_as_percent_of_their_mean_size": 15.8}, "r²SCAN-D4 against ωB97M-V": {"on_each_member's_sign": {"agree": 3, "disagree": 0}, "on_each_pair's_order": {"agree": 3, "disagree": 0}, "mean_difference": -0.21, "mean_absolute_difference_as_percent_of_the_mean_size": 5.3, "mean_absolute_difference_in_changes_between_members_as_percent_of_their_mean_size": 85.6}, "B2GP-PLYP-D3(BJ) against ωB97M-V": {"on_each_member's_sign": {"agree": 3, "disagree": 0}, "on_each_pair's_order": {"agree": 3, "disagree": 0}, "mean_difference": 0.883, "mean_absolute_difference_as_percent_of_the_mean_size": 9.4, "mean_absolute_difference_in_changes_between_members_as_percent_of_their_mean_size": 208.6}, "CCSD(T) against ωB97M-V": {"on_each_member's_sign": {"agree": 3, "disagree": 0}, "on_each_pair's_order": {"agree": 3, "disagree": 0}, "mean_difference": 0.0933, "mean_absolute_difference_as_percent_of_the_mean_size": 3.9, "mean_absolute_difference_in_changes_between_members_as_percent_of_their_mean_size": 77.7}}}, {"quantity": "the adiabatic electron affinity, in eV", "methods_and_checks": ["Single points in PySCF, in a triple-zeta basis with diffuse functions (quadruple zeta for CCSD(T)), on ωB97X-D3(BJ) structures, with a shared spin–orbit shift and, unless the value is vertical, zero-point energy. A member may never have been made. Each ion has the lowest form that any start reached. Other isomers weren't searched for, and may lie lower. The check that follows covers only the members that are marked as within it. On 36 measured adiabatic electron affinities of transition metals' compounds (mostly oxides and carbonyls, with only two halides), ωB97M-V is off by a mean of 0.20 eV (9.8%), which passes the limit of 12% that was set beforehand, as do its trends."], "members": [{"member": "CrCl2", "ωB97M-V": 2.53, "PBE0-D3(BJ)": 2.58, "r²SCAN-D4": 2.55, "B2GP-PLYP-D3(BJ)": 2.6, "CCSD(T)": 2.5}, {"member": "CrOCl2", "note": "In the reference determinant of B2GP-PLYP-D3(BJ), CrOCl2 is a mixture of spins (⟨S²⟩ is 2.37, against 2.00 for a pure triplet), which makes B2GP-PLYP-D3(BJ) less sure.", "ωB97M-V": 3.06, "PBE0-D3(BJ)": 2.91, "r²SCAN-D4": 2.6, "B2GP-PLYP-D3(BJ)": 2.88, "CCSD(T)": 2.77}, {"member": "CrO2Cl2", "note": "ωB97M-V is 0.58 eV from CCSD(T) for this value, so the main value is unsure. CCSD(T) is unsure, since its triples move it by 0.80 eV for this value. Its own record has more doubts.", "ωB97M-V": 4.21, "PBE0-D3(BJ)": 3.98, "r²SCAN-D4": 3.53, "CCSD(T)": 3.63}]}, {"quantity": "the peak of the total cross section for ionisation by electrons, in Å²", "methods_and_checks": ["The binary-encounter-Bethe (BEB) model, on PySCF's Hartree–Fock orbitals with its threshold moved to DFT's ionisation energy, or on G₀W₀'s levels from ωB97X-D3(BJ). Both have core potentials beyond Ne. On 1 measured peak cross section of a transition metal's compound, BEB on Hartree–Fock's levels is off by 0.30 Å² (2.0%), but that is too few to judge."], "members": [{"member": "CrCl2", "BEB on Hartree–Fock's levels": 9.55, "BEB on G₀W₀'s levels": 10.4}, {"member": "CrOCl2", "note": "In the reference determinant of B2GP-PLYP-D3(BJ), CrOCl2 is a mixture of spins (⟨S²⟩ is 2.37, against 2.00 for a pure triplet), which makes B2GP-PLYP-D3(BJ) less sure.", "BEB on Hartree–Fock's levels": 9.85, "BEB on G₀W₀'s levels": 11.2}, {"member": "CrO2Cl2", "BEB on Hartree–Fock's levels": 10.5, "BEB on G₀W₀'s levels": 12.3}], "agreement": {"BEB on G₀W₀'s levels against BEB on Hartree–Fock's levels": {"on_each_member's_sign": {"agree": 3, "disagree": 0}, "on_each_pair's_order": {"agree": 3, "disagree": 0}, "mean_difference": 1.33, "mean_absolute_difference_as_percent_of_the_mean_size": 13.4, "mean_absolute_difference_in_changes_between_members_as_percent_of_their_mean_size": 100.0}}}, {"quantity": "the mean static electronic polarisability, in Å³", "methods_and_checks": ["ωB97M-V without its VV10 term, in PySCF, with all electrons in x2c-TZVPPall and diffuse functions. The polarisability is the electronic part alone, from the dipole in small static fields. The check that follows covers only the members that are marked as within it. On 16 measured polarisabilities (of hydrides, halides, three metallocenes and OsO4), ωB97M-V is off by a mean of 0.31 Å³ (3.6%), which passes the limit of 6% that was set beforehand, as do its trends."], "members": [{"member": "CrCl2", "ωB97M-V": 8.85}, {"member": "CrOCl2", "note": "In the reference determinant of B2GP-PLYP-D3(BJ), CrOCl2 is a mixture of spins (⟨S²⟩ is 2.37, against 2.00 for a pure triplet), which makes B2GP-PLYP-D3(BJ) less sure.", "ωB97M-V": 9.45}, {"member": "CrO2Cl2", "ωB97M-V": 10.2}]}]}